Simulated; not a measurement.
{"formula": "ZnInGaO4", "space_group": "R3m", "property": "a dopant's or impurity's charge states, levels and formation energy", "of": {"defect": "Fe on Ga's site"}, "series": ["Guests on Ga's site in ZnInGaO4 (R3m)", "Fe on Ga's site in different crystals"], "results": {"r²SCAN": {"method": {"name": "r²SCAN supercell at one k-point, searched from several starting structures in PBEsol, corrected for its size, and set against HSE06's band edges, with the energies of the states that are stable or nearly so from a larger supercell of 175 atoms", "program": "VASP 6.6.1 for the supercells and the alignment of the band edges, and our DFT code for the host's permittivities, gap in HSE06 and competing phases, with our own scripts for the search, the relaxations and the size correction", "known_error": "As it's run here, against 45 measured levels of 3d metals on a site (19 in Si or Ge), this method was 0.21 eV off on average, or 17% of the gap (101% at worst), and mostly too high, where guessing mid-gap is 24% off. Any that it didn't find in the gap (8) count as at its edge. That missed our pass mark, since it often mistook the change from one guest to another. As it's run here, 30 levels of 3d metals were 0.19 eV from measured ones on average, or 22% of their mean depth, and mostly too high. Any that it didn't find in the gap (1) count as at its edge. The tests of the method as it's run here weren't blind: the calculation, and our rules for which values count, were refined after results on those cases had been seen, though nothing was fitted to them. With earlier builds and no larger supercell, a blind test passed our mark on 28 levels of Ti to Cu, nearly all in tetrahedral semiconductors, whose depths were 0.18 eV from measured ones on average (21% of the mean depth), though both in gaps of over 3.5 eV were 0.8 eV too high. Formation energies were checked only for 8 interstitial 3d metals in Si, and were 0.43 eV (16%) from measured ones on average, and mostly too low.", "formation_energies": "They are VASP's, all lowered by 0.05 eV, which is our DFT code's difference from it on single points at a charge of 0, each with its own elements. That is because VASP's PAW files here are lighter."}, "values": {"host_band_gap_in_HSE06_eV": 3.03, "stable_charges": [1, 0], "transition_levels": [{"charges": "+1/0", "above_valence_band_eV": 1.36, "below_conduction_band_eV": 1.67}], "formation_energy_with_fermi_level_at_valence_band_top_eV": {"+1": -1.3, "0": 0.06}, "formation_energy_with_fermi_level_in_mid_gap_eV": 0.06, "growth_for_these_energies": {"favours_the_defect": "most", "chemical_potentials_from_elements_at_0_K_eV": {"Fe": -2.59, "Ga": -3.76}, "in_equilibrium_with": ["the phases into which the crystal would decompose, in its place", "solid ZnO from the Materials Project", "solid Fe₂O₃ from the Materials Project", "solid ZnGa₂O₄ from the Materials Project"]}, "unpaired_electrons": {"+1": 4, "0": 5}, "capture_of_a_carrier": {"charge_before": 1, "captures": "electron", "zero_phonon_line_eV": 1.67, "relaxation_energy_eV": 0.88, "mean_phonon_energy_meV": 79, "huang_rhys_factor": 11.2, "classical_barrier_to_nonradiative_capture_eV": 0.18, "emission_peak_if_radiative_eV": 0.79, "emission_width_at_300_K_eV": 0.65}}, "bader_charges": {"method": "Bader's partition of r²SCAN's density in our DFT code, on VASP's structures and spins, in units of e. They are usually much smaller than formal charges.", "by_the_cell's_charge": {"+1": {"guest": 1.89, "atom_that_it_replaces": 1.99, "nearest_neighbours": [{"element": "O", "count": 5, "mean_charge": -1.21, "in_the_perfect_crystal": -1.33}]}, "0": {"guest": 1.83, "atom_that_it_replaces": 1.99, "nearest_neighbours": [{"element": "O", "count": 5, "mean_charge": -1.31, "in_the_perfect_crystal": -1.33}]}}}, "second_code": {"method": "Our DFT code repeated the stable states in r²SCAN as single points on VASP's structures and spins, with its own PAW files and its own energies of the elements. It then searched each for a lower electronic state, with the spin free and the atoms held. The structures, the band edges, any change in a larger supercell and any hydrogen-like estimate are taken from the first calculation, so those aren't checked.", "levels_above_valence_band": {"(+1/0)": {"VASP_eV": 1.36, "dft_eV": 1.44, "difference_as_percent_of_the_gap": 2.8}}, "formation_energy_from_the_elements_in_mid_gap": {"VASP_eV": 1.28, "dft_eV": 1.23, "difference_as_percent": -4.0}, "search_by_charge": {"+1": "It found no state more than 0.05 eV lower.", "0": "It found no state more than 0.05 eV lower."}}}, "HSE06": {"method": {"name": "HSE06 supercell at one k-point, with the atoms relaxed from where r²SCAN left them after a search in PBEsol, and also from where the other hybrid did, and corrected for its size, with r²SCAN's changes of energy in a larger supercell of 175 atoms", "program": "Our DFT code, after the semilocal runs in VASP 6.6.1, with our own scripts for the search, the relaxations and the size correction", "known_error": "As it's run here, against 45 measured levels of 3d metals on a site (19 in Si or Ge), this method was 0.18 eV off on average, or 16% of the gap (101% at worst), where guessing mid-gap is 24% off. Any that it didn't find in the gap (7) count as at its edge. That missed our pass mark, since it often mistook the change from one guest to another. As it's run here, 30 levels of 3d metals were 0.18 eV from measured ones on average, or 21% of their mean depth. Any that it didn't find in the gap (5) count as at its edge. The tests of the method as it's run here weren't blind: the calculation, and our rules for which values count, were refined after results on those cases had been seen, though nothing was fitted to them."}, "values": {"host_band_gap_eV": 3.06, "stable_charges": [1, 0], "transition_levels": [{"charges": "+1/0", "above_valence_band_eV": 0.77, "below_conduction_band_eV": 2.28}], "capture_of_a_carrier": {"charge_before": 1, "captures": "electron", "zero_phonon_line_eV": 2.28, "relaxation_energy_eV": 1.03, "mean_phonon_energy_meV": 83, "huang_rhys_factor": 12.4, "classical_barrier_to_nonradiative_capture_eV": 0.39, "emission_peak_if_radiative_eV": 1.26, "emission_width_at_300_K_eV": 0.71}}}, "DD-RSH-CAM": {"method": {"name": "DD-RSH-CAM supercell at one k-point, with the atoms relaxed from where r²SCAN left them after a search in PBEsol, and also from where the other hybrid did, and corrected for its size, with r²SCAN's changes of energy in a larger supercell of 175 atoms", "program": "Our DFT code, after the semilocal runs in VASP 6.6.1, with our own scripts for the search, the relaxations and the size correction", "known_error": "As it's run here, against 42 measured levels of 3d metals on a site (19 in Si or Ge), this method was 0.23 eV off on average, or 19% of the gap (89% at worst), where guessing mid-gap is 24% off. Any that it didn't find in the gap (7) count as at its edge. That missed our pass mark, since it often mistook the change from one guest to another. It gave no value for 3 more. As it's run here, 27 levels of 3d metals were 0.44 eV from measured ones on average, or 51% of their mean depth. We count that as a miss. Any that it didn't find in the gap (7) count as at its edge. It gave no value for 3 more, which may be the harder ones. The tests of the method as it's run here weren't blind: the calculation, and our rules for which values count, were refined after results on those cases had been seen, though nothing was fitted to them."}, "values": {"host_band_gap_eV": 4.49, "stable_charges": [1, 0], "transition_levels": [{"charges": "+1/0", "above_valence_band_eV": 1.26, "below_conduction_band_eV": 3.23}], "capture_of_a_carrier": {"charge_before": 1, "captures": "electron", "zero_phonon_line_eV": 3.23, "relaxation_energy_eV": 1.68, "mean_phonon_energy_meV": 41, "huang_rhys_factor": 41.2, "classical_barrier_to_nonradiative_capture_eV": 0.36, "emission_peak_if_radiative_eV": 1.55, "emission_width_at_300_K_eV": 0.76}}}}, "agreement": "The functionals r²SCAN, HSE06 and DD-RSH-CAM agree that this defect can turn positive (a donor level), and that it is stable at a charge of +1 and 0. A level counts here however deep it is, and needn't dope the crystal. The one level that can be compared is (+1/0): r²SCAN, HSE06 and DD-RSH-CAM put it 45%, 25% and 28% of the way up their gaps, and differ by 20% of the gap. These results aren't independent: the hybrids start from r²SCAN's structures and spins, or from each other's, and try no other charge, and r²SCAN takes HSE06's band edges. At a charge of +1 the two hybrids ended in different structures. Each tried the other's only where its notes say so, and no value of r²SCAN's comes from either.", "formation_energy_from_the_elements_in_mid_gap": {"about": "The guest comes from its element at 0 K, and any atom that it replaces returns to its own, so no compound limits their chemical potentials. The Fermi level is in the middle of HSE06's gap, and each method has its own lowest charge there. The elements have r²SCAN's structures and magnetic orders in each method, but for weak moments and moves worth under 0.05 eV, and any change that r²SCAN found in a larger supercell is added in each. Unless it's noted otherwise, the r²SCAN and rev-vdW-DF2 values are VASP's, shifted by our DFT code's difference from it on single points in r²SCAN. The HSE06 value comes from the same code and supercells as its levels, with no dispersion forces. The rev-vdW-DF2 value comes from single points in VASP on r²SCAN's structures and spins, at each charge within 0.5 eV of the lowest in r²SCAN. HSE06's and rev-vdW-DF2's formation energies haven't been checked against measurements. The charge in mid-gap is 0 in r²SCAN, 0 in HSE06, +1 in rev-vdW-DF2. HSE06's value rests on elemental Fe, and a hybrid is poorly suited to a magnetic metal.", "r²SCAN": {"program": "VASP, shifted towards our DFT code", "charge": 0, "energy_eV": 1.23}, "HSE06": {"program": "our DFT code", "charge": 0, "energy_eV": 0.64, "by_charge_with_fermi_level_at_valence_band_top_eV": {"+1": -0.13, "0": 0.64}}, "rev-vdW-DF2": {"program": "VASP, shifted towards our DFT code", "charge": 1, "energy_eV": 1.42}, "agreement": {"on_the_sign": "they agree", "spread_eV": 0.78, "spread_as_percent_of_the_mean_size": 71}}, "explaining_quantities": {"about": "These are for the first supercell, and the charges that came out stable, except those whose energy is only an estimate. Each functional relaxes from the last one's structure, and stops once it's predicted to gain under 8 meV more (16 in r²SCAN, after its first step), so distances may be a few hundredths of an Å off its own minimum, or still the last one's. One k-point can split bonds that should be equal, by as much as 6% for a soft centre in a narrow gap, and so a splitting of that size doesn't show a real distortion. A guest's move off its site may be false too. Orbitals are Kohn–Sham ones at the supercell's one k-point, which misses the band edges, and count from that functional's own valence-band top with no correction for the cell's charge, so they aren't transition levels. The nearest atoms needn't all be bonded.", "host_band_edges_on_r²SCAN's_structure_with_the_mean_potentials_aligned": {"r²SCAN": {"valence_band_top_eV": 0.0, "conduction_band_bottom_eV": 1.76}, "HSE06": {"valence_band_top_eV": -0.96, "conduction_band_bottom_eV": 2.07}}, "host_static_permittivity_in_r²SCAN_principal_values": [9.4, 9.4, 13.0], "r²SCAN": {"moments_and_shares": "within VASP's atomic spheres", "nearest_atoms_of_the_replaced_atom_Å": {"O": [1.91, 1.91, 1.91, 1.95, 1.97]}, "by_charge": {"+1": {"nearest_atoms_Å": {"O": [1.85, 1.88, 1.88, 1.88, 1.88]}, "guest_off_its_site_Å": 0.02, "largest_move_of_a_host_atom_Å": 0.1, "the_cell's_moment_μB": 4, "moment_on_the_guest_μB": 3.35, "highest_filled_orbital": {"eV": -0.22, "percent_on_the_guest": 1}, "lowest_empty_orbital": {"eV": 0.88, "percent_on_the_guest": 44}}, "0": {"nearest_atoms_Å": {"O": [1.93, 1.92, 1.93, 1.99, 2.01]}, "guest_off_its_site_Å": 0.01, "largest_move_of_a_host_atom_Å": 0.04, "the_cell's_moment_μB": 5, "moment_on_the_guest_μB": 4.07, "highest_filled_orbital": {"eV": 0.41, "percent_on_the_guest": 34}, "lowest_empty_orbital": {"eV": 2.25, "percent_on_the_guest": 89}}}}, "HSE06": {"moments_and_shares": "Hirshfeld's and Voronoi's, in our DFT code", "nearest_atoms_of_the_replaced_atom_Å": {"O": [1.91, 1.91, 1.91, 1.95, 1.97]}, "by_charge": {"+1": {"nearest_atoms_Å": {"O": [1.84, 1.87, 1.88, 1.88, 1.88]}, "guest_off_its_site_Å": 0.0, "largest_move_of_a_host_atom_Å": 0.11, "the_cell's_moment_μB": 4, "moment_on_the_guest_μB": 3.51, "highest_filled_orbital": {"eV": -0.23, "percent_on_the_guest": 0}, "lowest_empty_orbital": {"eV": 1.96, "percent_on_the_guest": 36}}, "0": {"nearest_atoms_Å": {"O": [1.93, 1.93, 1.93, 1.99, 2.0]}, "guest_off_its_site_Å": 0.0, "largest_move_of_a_host_atom_Å": 0.04, "the_cell's_moment_μB": 5, "moment_on_the_guest_μB": 4.19, "highest_filled_orbital": {"eV": 0.26, "percent_on_the_guest": 19}, "lowest_empty_orbital": {"eV": 4.02, "percent_on_the_guest": 26}}}}, "DD-RSH-CAM": {"moments_and_shares": "Hirshfeld's and Voronoi's, in our DFT code", "nearest_atoms_of_the_replaced_atom_Å": {"O": [1.91, 1.91, 1.91, 1.95, 1.96]}, "by_charge": {"+1": {"nearest_atoms_Å": {"O": [1.85, 1.88, 1.89, 1.89, 2.54]}, "guest_off_its_site_Å": 0.25, "largest_move_of_a_host_atom_Å": 0.33, "the_cell's_moment_μB": 4, "moment_on_the_guest_μB": 4.34, "highest_filled_orbital": {"eV": -0.16, "percent_on_the_guest": 0}, "lowest_empty_orbital": {"eV": 3.9, "percent_on_the_guest": 4}}, "0": {"nearest_atoms_Å": {"O": [1.93, 1.93, 1.93, 1.98, 2.0]}, "guest_off_its_site_Å": 0.0, "largest_move_of_a_host_atom_Å": 0.04, "the_cell's_moment_μB": 5, "moment_on_the_guest_μB": 4.4, "highest_filled_orbital": {"eV": 0.01, "percent_on_the_guest": 7}, "lowest_empty_orbital": {"eV": 5.57, "percent_on_the_guest": 1}}}}}, "structure": {"host": {"relaxed_in": "r²SCAN", "relaxed_by": "our DFT code", "cell": {"a": 3.311, "c": 25.765}, "sites": [["Zn", "3a", 0, 0, 0], ["In", "3a", 0, 0, 0.2157], ["Ga", "3a", 0, 0, 0.4317], ["O", "3a", 0, 0, 0.0977], ["O", "3a", 0, 0, 0.3553], ["O", "3a", 0, 0, 0.5074], ["O", "3a", 0, 0, 0.9235]], "starting_structure": "a calculated one from the Materials Project"}, "defect_in_r²SCAN": {"supercell_vectors_Å": [[-4.966, -8.601, 0.0], [4.966, -8.601, 0.0], [-1.655, -4.779, 8.588]], "the_16_nearest_atoms_from_the_guest_by_charge_Å": {"+1": [["O", 0.0, 0.0, 1.85], ["O", 0.0, -1.88, -0.02], ["O", 1.63, 0.94, -0.02], ["O", -1.63, 0.94, -0.04], ["O", 0.0, 0.0, -1.88], ["Zn", 1.68, 0.96, -2.55], ["Zn", 0.0, -1.94, -2.55], ["Zn", -1.67, 0.96, -2.56], ["Ga", -1.65, 2.88, -0.01], ["Ga", -1.67, -2.87, -0.01], ["Ga", -3.32, -0.01, -0.01], ["Ga", 1.65, 2.88, -0.01], ["Ga", 1.67, -2.87, -0.01], ["Ga", 3.32, -0.01, -0.01], ["In", 0.0, -1.93, 3.03], ["In", 1.68, 0.97, 3.03]], "0": [["O", 1.67, 0.96, -0.02], ["O", -1.67, 0.96, -0.02], ["O", 0.0, -1.93, -0.02], ["O", 0.0, 0.0, 1.99], ["O", 0.0, 0.0, -2.01], ["Zn", 1.65, 0.95, -2.55], ["Zn", 0.0, -1.91, -2.55], ["Zn", -1.66, 0.95, -2.55], ["Ga", -1.66, 2.87, 0.0], ["Ga", -1.66, -2.87, 0.0], ["Ga", -3.31, 0.0, -0.01], ["Ga", 1.66, 2.87, 0.0], ["Ga", 3.31, 0.0, -0.01], ["Ga", 1.66, -2.87, -0.01], ["In", 1.65, 0.96, 3.03], ["In", 0.0, -1.91, 3.03]]}}}, "notes": {"on all the methods": ["Charges from +1 to −3 were calculated, in a supercell of 63 atoms whose images lie 9.9 Å apart. There, at one mean-value k-point, away from Γ, VASP relaxed 37 defect structures with PBEsol, and then, with r²SCAN, the best at each charge that the defect held. A relaxation stops, often at its first step in the second functional, once it is predicted to gain under 4 meV more in the first or 8 meV in the second (16 after its first step), and that gain is counted. One that runs out of steps may have up to 50 meV left. The size correction (after Kumagai and Oba) uses a static permittivity of 9.4 to 13.0 by axis. Of the structures in PBEsol, 8 began from random distortions, at charges of +1 and 0. Where PBEsol left other forms near the best there, the lowest few were relaxed in r²SCAN too. That stage found no clearly lower state that is counted.", "Only the nearest neighbours are listed, so longer bonds may be left out.", "Every value leaves out spin–orbit coupling, which in r²SCAN narrows the host's gap by 0.02 eV (1%).", "The host was relaxed with its symmetry kept. On a coarser k-mesh that both codes took, VASP's gap with the supercell's PAW files differs from our DFT code's in HSE06 by −0.051 eV (−1.7%), and in DD-RSH-CAM by −0.065 eV (−1.5%). The conduction-band bottom is set by our DFT code's gap, so depths below it from VASP's cells would change by as much against VASP's own.", "DD-RSH-CAM's share of exact exchange comes from the electronic permittivity in r²SCAN, and wasn't made self-consistent. Fitted to the screening in the random-phase approximation on r²SCAN's bands, its inverse range is 1.45 Å⁻¹.", "The search can still miss a lower structure. In 91 settled defects of a random sample, twelve further random starting structures at each charge that they held lowered the least energy at some Fermi level by over 0.1 eV in 11, in r²SCAN's first supercell. The median of those falls was 0.4 eV (17% of the gap), and the largest 1.9 eV. Counting unstable charges too, 27 of 424 states fell by over 0.1 eV. This record's values include no such further random structures.", "To scale any error here, 0.1 eV is 3.3% of this crystal's gap in HSE06. The tests and other runs of ours that the methods' notes cite mostly used earlier builds of the programs."], "on r²SCAN": ["Aligned by the mean electrostatic potential, HSE06's valence-band top lies 0.96 eV below r²SCAN's, and its conduction-band bottom 0.32 eV above r²SCAN's, whose gap is 1.76 eV with the supercell's settings. Unless it is said below, a deep level stays put while those edges move, so its depth changes by that edge's shift.", "With r²SCAN, VASP also relaxed the states that are stable or nearly so in a larger supercell, of 175 atoms whose images lie 12.8 Å apart, and corrected them likewise. That changed their energies by +0.02 eV at +1 and 0.00 eV at 0. The results include those changes, while the structures and the relaxation that follows a capture are the first cell's. Any other charge takes the change of the nearest one that was repeated. Counting from the valence-band top, the first cell alone gave (+1/0) at 1.38 eV.", "At a charge of 0, with five unpaired electrons and 84% of the atoms' spin on one Fe, it has 5 O at 1.92 to 2.01 Å, where Ga had 5 O at 1.91 to 1.97 Å. At a charge of +1, with four unpaired electrons and 86% of the atoms' spin on one Fe, it has 5 O at 1.85 to 1.88 Å, where Ga had 5 O at 1.91 to 1.97 Å.", "These energies put the crystal 22 meV per atom above its competing phases of other formulas, which is within the functional's error, so it is taken as level with them, which narrows the chemical potentials' range or fixes them.", "At a charge of +1 the defect can capture an electron from the conduction-band bottom, which frees 1.67 eV. The atoms then move, by 1.2 amu^½ Å in mass-weighted distance, and give 0.88 eV to phonons, so the emission peaks at 0.79 eV. Of that relaxation, 0.31 eV is the correction for the cell's size, mostly for the ions' polarisation beyond it. The motion and its forces are only those within the cell. By the forces that set off that motion, the phonons' mean energy is 79 meV, and so the Huang–Rhys factor is 11. That makes the band 0.62 eV wide at half its height in the cold, and 0.65 eV at 300 K. The two states' parabolas cross 0.18 eV up, which is the classical barrier to capture without light. Any error in HSE06's gap passes into these energies. Stiff modes rule the phonons' mean energy, so the Huang–Rhys factor is a lower bound. This isn't the light of a transition within Fe's own d or f shells, which wasn't calculated. In our tests of an earlier version of this method in GaN, emission peaks were 0.15 to 0.9 eV too low, or 4 to 26% of its gap.", "Where Fe has a partly filled d or f shell, its levels are less sure, since r²SCAN misplaces such a shell.", "These numbers aren't settled, and are only for information. With the Fermi level at the valence-band top, the formation energy came out at 3.97 eV at a charge of −1.", "No formation energy is given at a charge of −3, where the spin that lay lowest in PBEsol had some of its charge in a band, so that the one that was kept may be an excited state.", "O₂ is taken as no richer than at 1000 K and 1 bar, and all else is at 0 K. With the Fermi level less than 1.30 eV above the valence-band top its energy is below zero, so it would form until it had pushed the Fermi level back.", "HSE06 often makes so wide a gap too narrow, by a few tenths of an eV or, in the widest, by over 2 eV, so levels may lie further from one edge or both than is given, and one just inside the true gap may be missed. The edges' error also passes into the formation energies of charged states, and of those with a shallow or localised carrier.", "The chemical potentials rest on energies at 0 K in r²SCAN, by our DFT code, of the elements, the host and any competing phases, each relaxed within its symmetry and searched for lower magnetic states in small cells. Those phases were picked from lists of known and predicted crystals by earlier calculations and learned potentials' estimates, so one may have been missed. Unmeasured cells that seem to be only the host with a little of the guest weren't counted.", "The formation energy depends only on the difference between the two chemical potentials, and other pairs may give the same."], "on HSE06": ["Our DFT code then relaxed the perfect cell and six of the defect's structures in HSE06, on the same lattice. The perfect cell's atoms moved by up to 0.01 Å, which gained 0.02 eV, and the defect's structures were given the same moves beforehand. The valence-band top and the gap of 3.06 eV are HSE06's by our DFT code for the crystal's own cell, whose atoms were relaxed likewise, but on a k-mesh and with its symmetry kept. That widened the gap by 0.03 eV.", "At each structure's end our DFT code searched for a lower electronic state, with the net spin free. The atoms were held in that search, so it can miss a state that is lower only once they have moved. For the states that count it found none more than 0.03 eV lower.", "At a charge of +1 the defect was also relaxed from the structure and spin that it has in DD-RSH-CAM, which gave no clearly lower state that it holds tightly.", "With r²SCAN, VASP also relaxed the states that are stable or nearly so in a larger supercell, of 175 atoms whose images lie 12.8 Å apart, and corrected them likewise. That changed their energies by +0.02 eV at +1 and 0.00 eV at 0. HSE06 wasn't run in that cell, and its energies at those charges are given the same changes. Any other charge takes the change of the nearest one that was repeated.", "As the Fermi level rises through the gap, the defect's charge goes from +1 to 0. (+1/0) lies 0.77 eV above the valence-band top and 2.28 eV below the conduction-band bottom. No negative state was found to be stable in the gap (though the crossing (0/−1) lies only 0.40 eV inside the conduction band).", "Counting from the valence-band top, the study from r²SCAN's energies, in HSE06's gap of 3.03 eV on r²SCAN's structure, has (+1/0) at 1.36 eV.", "At a charge of 0, with five unpaired electrons and 84% of the atoms' spin on one Fe, it has 5 O at 1.93 to 2.00 Å, where Ga had 5 O at 1.91 to 1.97 Å. At a charge of +1, with four unpaired electrons and 86% of the atoms' spin on one Fe, it has 5 O at 1.84 to 1.88 Å, where Ga had 5 O at 1.91 to 1.97 Å.", "In HSE06 some of the charge is in a band at a charge of −3, so that state is left out.", "The defect's own relaxation in HSE06 gained 0.02 eV at +1, 0.01 eV at 0 and 0.14 eV at −1.", "At a charge of +1 the defect can capture an electron from the conduction-band bottom, which frees 2.28 eV. The atoms then move, by 1.2 amu^½ Å in mass-weighted distance, and give 1.03 eV to phonons, so the emission peaks at 1.26 eV. Of that relaxation, 0.32 eV is the correction for the cell's size, mostly for the ions' polarisation beyond it. The motion and its forces are only those within the cell. By the forces that set off that motion, the phonons' mean energy is 83 meV, and so the Huang–Rhys factor is 12. That makes the band 0.69 eV wide at half its height in the cold, and 0.71 eV at 300 K. The two states' parabolas cross 0.39 eV up, which is the classical barrier to capture without light. Any error in HSE06's gap passes into these energies. Stiff modes rule the phonons' mean energy, so the Huang–Rhys factor is a lower bound. This isn't the light of a transition within Fe's own d or f shells, which wasn't calculated. This hybrid's light, as it's calculated here, wasn't checked against measurement.", "Where Fe has a partly filled d or f shell, its levels are less sure, since its starting structures and spins come from semilocal functionals, and a hybrid too can misplace such a shell.", "HSE06 often makes so wide a gap too narrow, by a few tenths of an eV or, in the widest, by over 2 eV, so levels may lie further from one edge or both than is given, and one just inside the true gap may be missed."], "on DD-RSH-CAM": ["Our DFT code then relaxed the perfect cell and six of the defect's structures in DD-RSH-CAM, on the same lattice. The perfect cell's atoms moved by up to 0.02 Å, which gained 0.06 eV, and the defect's structures were given the same moves beforehand. The valence-band top and the gap of 4.49 eV are DD-RSH-CAM's by our DFT code for the crystal's own cell, whose atoms were relaxed likewise, but on a k-mesh and with its symmetry kept. That widened the gap by 0.06 eV. DD-RSH-CAM's share of exact exchange falls from 100% at short range to 24% at long range, which is the inverse of the crystal's electronic permittivity, and is half way between at 0.3 Å.", "At each structure's end our DFT code searched for a lower electronic state, with the net spin free. The atoms were held in that search, so it can miss a state that is lower only once they have moved. For the states that count it found none more than 0.03 eV lower.", "At a charge of +1 the defect was also relaxed from the structure and spin that it has in HSE06, which gave no clearly lower state that it holds tightly.", "With r²SCAN, VASP also relaxed the states that are stable or nearly so in a larger supercell, of 175 atoms whose images lie 12.8 Å apart, and corrected them likewise. That changed their energies by +0.02 eV at +1 and 0.00 eV at 0. DD-RSH-CAM wasn't run in that cell, and its energies at those charges are given the same changes. Any other charge takes the change of the nearest one that was repeated.", "As the Fermi level rises through the gap, the defect's charge goes from +1 to 0. (+1/0) lies 1.26 eV above the valence-band top and 3.23 eV below the conduction-band bottom. No negative state was found to be stable in the gap (though the crossing (0/−1) lies only 0.43 eV inside the conduction band).", "Counting from the valence-band top, the study from r²SCAN's energies, in HSE06's gap of 3.0 eV, has (+1/0) at 1.36 eV. That puts (+1/0) 1.67 eV below HSE06's conduction-band bottom.", "At a charge of 0, with five unpaired electrons and 88% of the atoms' spin on one Fe, it has 5 O at 1.93 to 2.00 Å, where Ga had 5 O at 1.91 to 1.96 Å. At a charge of +1, with four unpaired electrons and 74% of the atoms' spin on one Fe, it has 4 O at 1.85 to 1.89 Å, where Ga had 5 O at 1.91 to 1.96 Å (of which 1 O is now 2.54 Å away), and lies 0.3 Å off the site.", "In DD-RSH-CAM some of the charge is in a band at a charge of −3, so that state is left out.", "The defect's own relaxation in DD-RSH-CAM gained 0.47 eV at +1, 0.01 eV at 0 and 0.20 eV at −1.", "At a charge of +1 the defect can capture an electron from the conduction-band bottom, which frees 3.23 eV. The atoms then move, by 3.7 amu^½ Å in mass-weighted distance, and give 1.68 eV to phonons, so the emission peaks at 1.55 eV. Of that relaxation, 0.34 eV is the correction for the cell's size, mostly for the ions' polarisation beyond it. The motion and its forces are only those within the cell. By the forces that set off that motion, the phonons' mean energy is 41 meV, and so the Huang–Rhys factor is 41. That makes the band 0.62 eV wide at half its height in the cold, and 0.76 eV at 300 K. The two states' parabolas cross 0.36 eV up, which is the classical barrier to capture without light. Any error in DD-RSH-CAM's gap passes into these energies. Stiff modes rule the phonons' mean energy, so the Huang–Rhys factor is a lower bound. This isn't the light of a transition within Fe's own d or f shells, which wasn't calculated. This hybrid's light, as it's calculated here, wasn't checked against measurement.", "Where Fe has a partly filled d or f shell, its levels are less sure, since its starting structures and spins come from semilocal functionals, and a hybrid too can misplace such a shell.", "In our tests on oxides of Zn, Cd or main-group metals, DD-RSH-CAM's gap was usually wider than the measured one, in nine of them by 0.7 eV on average. So this gap may be too wide, and levels may lie nearer one edge or both than is given.", "The search can miss holes that are trapped on separate anions, and the hybrid was given a further start for them only where its notes say so, on one choice of atoms. So a state with several holes may lie lower than any here, by some tenths of an eV or more, which would move or add levels on the valence band's side."]}, "run_times": ["HSE06 single point, with a search for lower states, in our DFT code (63 atoms): 171 s on 8 vCPUs (AMD EPYC).", "HSE06 relaxation, with a search for lower states, in our DFT code (63 atoms): 124 s on 8 vCPUs (AMD EPYC).", "HSE06 band edges of the host in our DFT code (7 atoms): 11 s on 16 vCPUs (AMD EPYC).", "HSE06 relaxation of the host's own cell in our DFT code (7 atoms): 36 s on 8 vCPUs (AMD EPYC).", "HSE06 band edges of the host in our DFT code (7 atoms): 19 s on 8 vCPUs (AMD EPYC).", "HSE06 relaxation, with a search for lower states, in our DFT code, 4 runs (63 atoms): 19 to 34 s each on one H200.", "HSE06 relaxation, with a search for lower states, in our DFT code, 2 runs (63 atoms): 34 to 41 s each on one H100.", "DD-RSH-CAM single point, with a search for lower states, in our DFT code (63 atoms): 296 s on 8 vCPUs (AMD EPYC).", "DD-RSH-CAM relaxation, with a search for lower states, in our DFT code (63 atoms): 214 s on 8 vCPUs (AMD EPYC).", "DD-RSH-CAM band edges of the host in our DFT code (7 atoms): 19 s on 16 vCPUs (AMD EPYC).", "DD-RSH-CAM relaxation of the host's own cell in our DFT code (7 atoms): 60 s on 8 vCPUs (AMD EPYC).", "DD-RSH-CAM band edges of the host in our DFT code (7 atoms): 63 s on 8 vCPUs (Intel Xeon).", "DD-RSH-CAM relaxation, with a search for lower states, in our DFT code, 3 runs (63 atoms): 55 to 84 s each on one H100.", "DD-RSH-CAM relaxation, with a search for lower states, in our DFT code, 3 runs (63 atoms): 30 to 76 s each on one H200.", "HSE06 single point, with a search for lower states, in our DFT code (63 atoms): 16 s on one H200.", "DD-RSH-CAM single point, with a search for lower states, in our DFT code (63 atoms): 22 s on one H200.", "HSE06 single point of a reference in our DFT code, 2 runs (1 to 4 atoms): 37 to 72 s each on 8 vCPUs (AMD EPYC).", "r²SCAN single point, with a search for lower states, in our DFT code, 3 runs (63 atoms): 30 to 74 s each on 8 vCPUs (AMD EPYC).", "r²SCAN single point of a reference in our DFT code, 2 runs (1 to 4 atoms): 4 to 8 s each on 8 vCPUs (AMD EPYC)."]}